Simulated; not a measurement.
{"formula": "LaAu8Al4", "space_group": "I4/mmm", "property": "electric field gradients and quadrupole couplings", "method": {"name": "r²SCAN", "program": "dft", "known_error": "These runs use's own PAW data, which differ from the ground state's."}, "notes": ["The gradients are for atoms at rest. Vzz is the tensor's principal value of largest size. A coupling is the size of eQVzz/h, for the isotope's tabulated quadrupole moment Q (Stone, IAEA, INDC(NDS)-0833, 2021). A site's number counts its element's sites in the structure's order.", "Spin–orbit coupling is left out, which can move the gradients at and beside Au. In our tests it moved some heavy elements' by next to nothing, and Bi's in Bi₂Se₃ by over half."], "caution": "Some of these results are doubtful; see the notes after them.", "values": {"sites": {"La": {"Vzz_1e21_V_per_m2": 5.94, "asymmetry": 0.0, "isotope": "139La", "quadrupole_coupling_size_MHz": 29.6, "highest_NQR_line_MHz": 6.34}, "Au1": {"Vzz_1e21_V_per_m2": 10.4, "asymmetry": 0.55, "Vzz_axis": "at right angles to c (along its bonds to Au and La)", "isotope": "197Au", "quadrupole_coupling_size_MHz": 138, "highest_NQR_line_MHz": 72.4}, "Au2": {"Vzz_1e21_V_per_m2": -5.98, "asymmetry": 0.13, "Vzz_axis": "at right angles to c", "isotope": "197Au", "quadrupole_coupling_size_MHz": 79.1, "highest_NQR_line_MHz": 39.7}, "Al": {"Vzz_1e21_V_per_m2": -0.77, "asymmetry": 0.07, "isotope": "27Al", "quadrupole_coupling_size_MHz": 2.75, "highest_NQR_line_MHz": 0.823}}}, "structure": {"cell": {"a": 9.24, "c": 5.487}, "sites": [["La", "2a", 0, 0, 0], ["Au", "8i", 0.3311, 0, 0], ["Au", "8j", 0.2797, 0.5, 0], ["Al", "8f", 0.25, 0.25, 0.25]], "relaxed_in": "r²SCAN", "starting_structure": "a calculated one from the Alexandria database"}, "ground_state": {"method": "r²SCAN", "program": "dft", "energy_above_hull_meV_per_atom": 18, "magnetic_order": "none"}, "notes_on_the_results": {"notes": ["By Löwdin's projections in the DFT code, Au1's d orbitals hold 9.66 electrons, and dxy + dx²−y² − (dxz + dyz)/2 − dz² is −0.03, with z along the axis of Vzz; Au2's d orbitals hold 9.65 electrons, and dxy + dx²−y² − (dxz + dyz)/2 − dz² is +0.07, with z along the axis of Vzz. These counts move charge from anions to cations, so they compare only between sites with like neighbours, and to about 0.03 electron. A positive imbalance makes Vzz more positive, but uneven p orbitals, which aren't counted, often outweigh it.", "The gradient at Au1 and Au2 is less sure than the known error says. Those of linear gold(I) were 11 to 38% too small, and those of square-planar gold(III) up to 1.9 mm/s off, most of all where the measured one is near zero.", "At La and Al, a coarser mesh of k-points may change the gradient by up to a quarter, or by 0.04 × 10²¹ V/m² where it is small."]}, "run_times": {"this_property": ["r²SCAN single point with electric field gradients (13 atoms, 864 k-points): 86 s on 4 vCPUs (Intel Xeon).", "r²SCAN single point with electric field gradients on a coarser k-mesh as a check (13 atoms, 384 k-points): 34 s on 4 vCPUs (Intel Xeon).", "r²SCAN single point (13 atoms, 384 k-points): 34 s on 4 vCPUs (AMD EPYC).", "Together these used 10 vCPU-minutes."]}}